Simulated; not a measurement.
{"material": "ZrO2 with Er on 12.5% of the cation sites and compensating vacancies on 3.12% of the O sites, stress-free", "wanted": "its permittivity, stiffness and piezoelectric constants", "series": ["ZrO2 with 4 X on cation sites and 2 anion vacancies, in a cell of 32 formula units, stress-free: the element X changes", "Fluorite oxides with 4 Er on cation sites and 2 anion vacancies, in a cell of 32 formula units, stress-free: the host changes", "ZrO2 with 2n Er on cation sites and n anion vacancies, in a cell of 32 formula units, stress-free: the number n changes"], "method": "Plane-wave PAW DFT in our DFT code, at 0 K, in a neutral periodic cell of 32 formula units, Zr28Er4O62, with a smooth cutoff centred at 570 eV (510 in HSE06). Structures were searched with the learned potential PET-MAD, and relaxed on the forces of r²SCAN+rVV10. The cations are in one fixed quasi-random arrangement. Vacancies and guest anions are on the lowest sites that a search of each stress-free phase found. The search for the tetragonal phase leans against forms in which Hf and Zr lose their eighth bond, so such a form can lie lower. The cell's edges are relaxed and its angles held, but for the monoclinic one. The 4f shell of Er is held in the core. Values in r²SCAN, PBEsol, LDA and HSE06 are each relaxed again in that functional, on its own lattice. Gaps are between the last filled and the first empty level on four k-points that include Γ, after a search for lower electronic states. Optical permittivities and Born charges are by perturbation theory, on k-points that our DFT code refines. The ions' harmonic response, the stiffness and the Berry phases are by finite differences on the k-point (¼, ¼, ¼), and in HSE06 on those four points.", "definitions": "Permittivities are relative and at fixed strain, stiffnesses are at fixed field, and piezoelectric constants are the proper ones. All are those of one domain, with no part from moving walls, hopping defects or a change of phase. Axes 1, 2 and 3 are x, y and z, which lie along or near each cell's a, b and c. In the polar phase a is the long axis, and c points along the polarisation as counted from the fluorite structure. The tetragonal phase has a cell like the fluorite's, and its fourfold axis is that of its largest shift, which is usually a. d33f is along c, with the plane across it clamped. A mean is a third of the trace. The effective polar frequency is that at which one vibration with all the Born charges' strength would give the ions' part of the permittivity. The shifts are means along axis 3, for a field or a strain along it, and linearity is tested only there. Coordinations are Hoppe's effective ones.", "known_errors": ["Mean errors of r²SCAN+rVV10 against measurements at room temperature, with marks that were set beforehand: monoclinic and polar fluorites' static permittivity, 17% on 4 values (mark 25%); bulk yttria-stabilised zirconia's static permittivity, 21% on 4 values (mark 20%) and 44% on 1 change with doping, which misses; doped tetragonal and cubic films' static permittivity, 41% on 6 values (mark 25%), which misses; yttria-stabilised zirconia's optical permittivity, 9% on 1 value (mark 10%).", "For HfO2 and its alloys alone, the sizes were off by these amounts: static permittivity −31 to +145% (8 values).", "For ZrO2 and its alloys alone, the sizes were off by these amounts: static permittivity −11 to +27% (6 values); optical permittivity +9% (1 value).", "Laboratories differ by up to about half on these permittivities. Stiffnesses, piezoelectric constants, strained films and uncompensated vacancies weren't checked against measurements.", "Against denser k-meshes, in one or two doped cells, the semilocal permittivities, stiffnesses and e33 moved by 0.2% at most, and the shears' e by under 2%, but the one k-point splits tetragonal HfO2's two equal principal values by up to 6%.", "In 16 polar cells VASP, along our DFT code's patterns of shifts, differed on average by 2.9% in the ions' part of ε33, 3.7% in e33 and 0.6% in C33.", "In 3 doped hafnias, the standard deviation between two or three quasi-random arrangements was 0 to 2% in the monoclinic phase's mean static permittivity, 1 to 5% in the polar one's, 18 to 39% in the tetragonal one's and 7 to 43% in e33.", "In 5 doped zirconias, the standard deviation between two or three quasi-random arrangements was 0 to 1% in the monoclinic phase's mean static permittivity, 1 to 10% in the polar one's, 2 to 7% in the tetragonal one's and 3 to 32% in e33."], "doubts": ["Some of these results are doubtful; see the notes after them."], "phases": {"polar orthorhombic (Pca2₁)": {"mean_static_permittivity": {"r²SCAN+rVV10": 25.2, "r²SCAN": 25.7, "PBEsol": 26.3, "LDA": 26.3, "HSE06": 24.7}, "static_permittivity_11_22_33": {"r²SCAN+rVV10": [20.5, 25.0, 30.1], "r²SCAN": [21.0, 25.9, 30.0], "PBEsol": [21.7, 26.7, 30.4], "LDA": [20.5, 25.2, 33.3], "HSE06": [20.4, 24.9, 28.8]}, "mean_optical_permittivity": {"r²SCAN+rVV10": 4.87, "r²SCAN": 4.84, "PBEsol": 5.3, "LDA": 5.29, "HSE06": 4.51}, "e33_C_per_m2": {"r²SCAN+rVV10": -1.06, "r²SCAN": -0.87, "PBEsol": -1.0, "LDA": -1.11, "HSE06": -0.77}, "e31_C_per_m2": {"r²SCAN+rVV10": -0.37, "r²SCAN": -0.69, "PBEsol": -0.39, "LDA": 0.65, "HSE06": -0.79}, "e32_C_per_m2": {"r²SCAN+rVV10": -1.31, "r²SCAN": -1.24, "PBEsol": -1.19, "LDA": -1.2, "HSE06": -1.14}, "e15_C_per_m2": {"r²SCAN+rVV10": 0.03, "r²SCAN": -0.03, "PBEsol": 0.01, "LDA": 0.14, "HSE06": -0.05}, "e24_C_per_m2": {"r²SCAN+rVV10": 0.77, "r²SCAN": 0.75, "PBEsol": 0.79, "LDA": 0.88, "HSE06": 0.68}, "d33_pm_per_V": {"r²SCAN+rVV10": -2.0, "r²SCAN": -1.2, "PBEsol": -1.9, "LDA": -3.1, "HSE06": -0.9}, "d31_pm_per_V": {"r²SCAN+rVV10": 1.0, "r²SCAN": -0.5, "PBEsol": 0.8, "LDA": 5.0, "HSE06": -1.2}, "d32_pm_per_V": {"r²SCAN+rVV10": -3.3, "r²SCAN": -2.8, "PBEsol": -3.0, "LDA": -4.2, "HSE06": -2.4}, "d15_pm_per_V": {"r²SCAN+rVV10": 0.4, "r²SCAN": -0.5, "PBEsol": 0.1, "LDA": 1.9, "HSE06": -0.8}, "d24_pm_per_V": {"r²SCAN+rVV10": 10.8, "r²SCAN": 10.7, "PBEsol": 11.8, "LDA": 12.8, "HSE06": 9.3}, "d33f_pm_per_V": {"r²SCAN+rVV10": -2.81, "r²SCAN": -2.3, "PBEsol": -2.74, "LDA": -2.88, "HSE06": -2.0}, "C11_C22_C33_GPa": {"r²SCAN+rVV10": [344, 365, 375], "r²SCAN": [332, 362, 374], "PBEsol": [333, 351, 362], "LDA": [348, 374, 383], "HSE06": [330, 372, 384]}, "C23_C13_C12_GPa": {"r²SCAN+rVV10": [132, 119, 146], "r²SCAN": [129, 111, 137], "PBEsol": [129, 118, 142], "LDA": [141, 134, 160], "HSE06": [131, 106, 133]}, "C44_C55_C66_GPa": {"r²SCAN+rVV10": [71, 69, 101], "r²SCAN": [71, 66, 97], "PBEsol": [67, 66, 96], "LDA": [69, 70, 102], "HSE06": [73, 65, 98]}, "Hill_bulk_and_shear_moduli_GPa": {"r²SCAN+rVV10": [208, 92], "r²SCAN": [202, 90], "PBEsol": [203, 87], "LDA": [219, 90], "HSE06": [202, 92]}, "gap_eV": {"r²SCAN+rVV10": 3.84, "r²SCAN": 3.91, "PBEsol": 3.43, "LDA": 3.41, "HSE06": 5.04}, "lattice_constants_A": {"r²SCAN+rVV10": [5.281, 5.097, 5.148], "r²SCAN": [5.296, 5.109, 5.161], "PBEsol": [5.267, 5.086, 5.135], "LDA": [5.22, 5.051, 5.096], "HSE06": [5.281, 5.097, 5.148]}, "what_explains_them_in_r²SCAN+rVV10": {"volume_per_cation_site_A3": 34.64, "density_g_per_cm3": 6.314, "by_element": {"Er": {"coordination": 6.8, "bond_A": 2.287, "bader_charge_e": 2.22, "mean_born_charge_e": 3.96, "shift_against_O_pm_per_MV_per_cm": 1.31, "shift_against_O_pm_per_percent_of_strain": -1.16}, "Zr": {"coordination": 6.5, "bond_A": 2.137, "bader_charge_e": 2.68, "mean_born_charge_e": 5.29, "shift_against_O_pm_per_MV_per_cm": 1.13, "shift_against_O_pm_per_percent_of_strain": -0.85}, "O": {"coordination": 3.3, "bond_A": 2.148, "bader_charge_e": -1.35, "mean_born_charge_e": -2.65}}, "largest_shear_stress_that_the_held_shape_leaves_GPa": 0.6, "anions'_mean_polar_shift_A": 0.246, "vacancies'_and_guest_anions'_sites": [{"what": "anion vacancy", "bonded_sites": ["Zr", "Zr", "Zr"], "nearest_dopant_A": 3.5, "nearest_vacancy_A": 7.0}, {"what": "anion vacancy", "bonded_sites": ["Zr", "Zr", "Zr"], "nearest_dopant_A": 4.4, "nearest_vacancy_A": 7.0}], "effective_polar_frequency_per_cm": 290, "ions'_part_of_the_permittivity_33": {"linear": 25.3, "between fields of ±1 MV/cm": 25.5}, "with_the_ions_clamped": {"e33_C_per_m2": 0.55, "C33_GPa": 414}, "ions'_part_of_e33_C_per_m2": {"linear": -1.61, "between strains of ±0.5%": -1.62}}}, "tetragonal (P4₂/nmc)": {"mean_static_permittivity": {"r²SCAN+rVV10": 34.5, "r²SCAN": 35.6, "PBEsol": 38.3, "LDA": 32.1, "HSE06": 33.9}, "static_permittivity's_principal_values": {"r²SCAN+rVV10": [26.8, 36.0, 40.7], "r²SCAN": [28.7, 36.6, 41.7], "PBEsol": [29.0, 38.9, 47.0], "LDA": [26.7, 34.1, 35.5], "HSE06": [30.5, 33.8, 37.5]}, "mean_optical_permittivity": {"r²SCAN+rVV10": 4.96, "r²SCAN": 4.94, "PBEsol": 5.41, "LDA": 5.42, "HSE06": 4.6}, "Hill_bulk_and_shear_moduli_GPa": {"r²SCAN+rVV10": [193, 72]}, "gap_eV": {"r²SCAN+rVV10": 4.41, "r²SCAN": 4.42, "PBEsol": 3.89, "LDA": 3.86, "HSE06": 5.58}, "lattice_constants_A": {"r²SCAN+rVV10": [5.122, 5.121, 5.153], "r²SCAN": [5.135, 5.134, 5.171], "PBEsol": [5.109, 5.107, 5.136], "LDA": [5.067, 5.063, 5.084], "HSE06": [5.123, 5.122, 5.151]}, "share_of_Hf_and_Zr_with_eight_bonds_of_those_that_vacancies_allow": {"r²SCAN+rVV10": 0.9, "r²SCAN": 0.86, "PBEsol": 0.9, "LDA": 0.95, "HSE06": 0.86}, "what_explains_them_in_r²SCAN+rVV10": {"volume_per_cation_site_A3": 33.79, "density_g_per_cm3": 6.473, "by_element": {"Er": {"coordination": 7.8, "bond_A": 2.324, "bader_charge_e": 2.23, "mean_born_charge_e": 3.98, "shift_against_O_pm_per_MV_per_cm": 0.65}, "Zr": {"coordination": 6.8, "bond_A": 2.156, "bader_charge_e": 2.69, "mean_born_charge_e": 5.4, "shift_against_O_pm_per_MV_per_cm": 0.89}, "O": {"coordination": 3.5, "bond_A": 2.174, "bader_charge_e": -1.36, "mean_born_charge_e": -2.69}}, "largest_shear_stress_that_the_held_shape_leaves_GPa": 0.7, "anions'_mean_tetragonal_shift_along_a_b_c_A": [0.07, 0.08, 0.16], "vacancies'_and_guest_anions'_sites": [{"what": "anion vacancy", "bonded_sites": ["Zr", "Zr", "Zr", "Zr"], "nearest_dopant_A": 4.2, "nearest_vacancy_A": 6.3}, {"what": "anion vacancy", "bonded_sites": ["Zr", "Zr", "Zr", "Zr"], "nearest_dopant_A": 4.2, "nearest_vacancy_A": 6.3}], "effective_polar_frequency_per_cm": 244, "ions'_part_of_the_permittivity_33": {"linear": 22.3, "between fields of ±1 MV/cm": 22.4}}}, "monoclinic (P2₁/c)": {"mean_static_permittivity": {"r²SCAN+rVV10": 19.2, "r²SCAN": 19.7, "PBEsol": 20.1, "LDA": 18.9, "HSE06": 19.0}, "static_permittivity's_principal_values": {"r²SCAN+rVV10": [16.6, 19.7, 21.4], "r²SCAN": [17.0, 20.2, 21.8], "PBEsol": [17.3, 20.6, 22.4], "LDA": [16.3, 19.3, 21.1], "HSE06": [16.6, 19.4, 21.0]}, "mean_optical_permittivity": {"r²SCAN+rVV10": 4.72, "r²SCAN": 4.69, "PBEsol": 5.11, "LDA": 5.11, "HSE06": 4.37}, "Hill_bulk_and_shear_moduli_GPa": {"r²SCAN+rVV10": [180, 85]}, "gap_eV": {"r²SCAN+rVV10": 3.95, "r²SCAN": 3.98, "PBEsol": 3.49, "LDA": 3.46, "HSE06": 5.11}, "lattice_constants_A": {"r²SCAN+rVV10": [5.327, 5.175, 5.234], "r²SCAN": [5.352, 5.194, 5.238], "PBEsol": [5.323, 5.173, 5.22], "LDA": [5.272, 5.131, 5.184], "HSE06": [5.343, 5.191, 5.219]}, "what_explains_them_in_r²SCAN+rVV10": {"angles_deg": [90.0, 90.0, 98.9], "volume_per_cation_site_A3": 35.63, "density_g_per_cm3": 6.139, "by_element": {"Er": {"coordination": 6.6, "bond_A": 2.269, "bader_charge_e": 2.21, "mean_born_charge_e": 3.91, "shift_against_O_pm_per_MV_per_cm": 0.54}, "Zr": {"coordination": 6.5, "bond_A": 2.135, "bader_charge_e": 2.67, "mean_born_charge_e": 5.23, "shift_against_O_pm_per_MV_per_cm": 0.58}, "O": {"coordination": 3.4, "bond_A": 2.147, "bader_charge_e": -1.35, "mean_born_charge_e": -2.61}}, "largest_shear_stress_that_the_held_shape_leaves_GPa": 0.5, "vacancies'_and_guest_anions'_sites": [{"what": "anion vacancy", "bonded_sites": ["Er", "Zr", "Zr"], "nearest_dopant_A": 2.1, "nearest_vacancy_A": 5.5}, {"what": "anion vacancy", "bonded_sites": ["Zr", "Zr", "Zr"], "nearest_dopant_A": 3.6, "nearest_vacancy_A": 5.5}], "effective_polar_frequency_per_cm": 338, "ions'_part_of_the_permittivity_33": {"linear": 15.0, "between fields of ±1 MV/cm": 15.0}}}}, "changes": {"from": "ZrO2, stress-free", "the polar phase's mean static permittivity": {"r²SCAN+rVV10": 0.2, "r²SCAN": -0.1, "PBEsol": -0.1, "LDA": 1.8, "HSE06": -0.1, "methods_agree_on_the_sign": "too close to tell"}, "the polar phase's e33, in C/m²": {"r²SCAN+rVV10": 0.6, "r²SCAN": 0.61, "PBEsol": 0.56, "LDA": 0.67, "HSE06": 0.64, "methods_agree_on_the_sign": "yes"}, "the polar phase's d33 with its plane clamped, in pm/V": {"r²SCAN+rVV10": 1.62, "r²SCAN": 1.6, "PBEsol": 1.55, "LDA": 1.88, "HSE06": 1.56, "methods_agree_on_the_sign": "yes"}, "the tetragonal phase's mean static permittivity": {"r²SCAN+rVV10": -14.2, "r²SCAN": -21.2, "PBEsol": -13.2, "LDA": -8.1, "HSE06": -18.4, "methods_agree_on_the_sign": "yes"}, "the monoclinic phase's mean static permittivity": {"r²SCAN+rVV10": -0.6, "r²SCAN": -0.4, "PBEsol": -0.5, "LDA": -0.6, "HSE06": -0.2, "methods_agree_on_the_sign": "too close to tell"}}, "r²SCAN+rVV10_structure_of_the_polar_phase": {"cell_A": [[10.562, 0.0, 0.0], [0.0, 10.195, 0.0], [0.0, 0.0, 10.296]], "fractional_positions": {"Er": "0.9897 0.9933 0.9939; 0.7633 0.4896 0.7424; 0.4933 0.4879 0.4966; 0.5130 0.2561 0.2484", "Zr": "0.9807 0.9951 0.4996; 0.9956 0.7659 0.7438; 0.0127 0.7606 0.2472; 0.9853 0.4952 0.0006; 0.9896 0.4948 0.4961; 0.0160 0.2596 0.7495; 0.0170 0.2608 0.2472; 0.7609 0.9969 0.7502; 0.7655 0.9918 0.2490; 0.7340 0.7616 0.0009; 0.7298 0.7592 0.4985; 0.7662 0.4940 0.2472; 0.7382 0.2628 0.0011; 0.7544 0.2604 0.4829; 0.4862 0.9957 0.0028; 0.4713 0.9682 0.4935; 0.5169 0.7585 0.7574; 0.5154 0.7526 0.2474; 0.4817 0.4945 0.0054; 0.5137 0.2613 0.7689; 0.2654 0.9892 0.7516; 0.2641 0.9938 0.2552; 0.2437 0.7666 0.0161; 0.2274 0.7529 0.5063; 0.2746 0.4735 0.7397; 0.2647 0.4922 0.2550; 0.2334 0.2617 0.0071; 0.2363 0.2536 0.4979", "O": "0.8580 0.8581 0.8696; 0.8738 0.8587 0.6199; 0.8628 0.8609 0.3739; 0.8818 0.8546 0.1263; 0.9458 0.5966 0.8250; 0.8235 0.5952 0.5581; 0.9347 0.5950 0.3182; 0.8202 0.5951 0.0684; 0.8742 0.3515 0.8748; 0.8955 0.3574 0.6158; 0.8749 0.3633 0.3680; 0.8848 0.3614 0.1240; 0.9315 0.0902 0.8055; 0.8085 0.0925 0.5731; 0.9262 0.1022 0.3317; 0.8178 0.1013 0.0826; 0.6131 0.8984 0.8761; 0.6213 0.9086 0.6242; 0.6095 0.8831 0.3745; 0.6338 0.8972 0.1254; 0.6734 0.6632 0.8311; 0.5778 0.6607 0.5899; 0.6816 0.6577 0.3230; 0.5673 0.6619 0.0724; 0.6095 0.3987 0.8750; 0.6310 0.3398 0.6185; 0.6351 0.3927 0.3698; 0.6365 0.4000 0.1185; 0.6810 0.1610 0.8213; 0.6730 0.1400 0.3443; 0.5708 0.1617 0.0587; 0.3644 0.8626 0.8815; 0.3740 0.8483 0.6291; 0.3607 0.8472 0.3793; 0.3860 0.8618 0.1308; 0.4035 0.6044 0.8323; 0.3149 0.5916 0.5797; 0.4314 0.5905 0.3141; 0.3182 0.5988 0.0794; 0.3695 0.3549 0.8785; 0.3831 0.3475 0.6342; 0.3600 0.3560 0.3779; 0.3776 0.3657 0.1222; 0.4312 0.0905 0.8234; 0.3346 0.0939 0.5815; 0.4233 0.0820 0.3369; 0.3220 0.0982 0.0826; 0.1244 0.8521 0.8677; 0.1270 0.8967 0.6243; 0.1106 0.8932 0.3759; 0.1403 0.8933 0.1286; 0.0725 0.6522 0.5922; 0.1774 0.6555 0.3326; 0.0742 0.6606 0.0696; 0.1251 0.4015 0.8712; 0.1385 0.3875 0.6204; 0.1169 0.3912 0.3739; 0.1333 0.4007 0.1251; 0.1772 0.1486 0.8331; 0.0718 0.1547 0.5736; 0.1785 0.1558 0.3268; 0.0738 0.1679 0.0791"}}, "notes_on_the_results": {"doubts": ["Of two searches for the stress-free polar phase, before any neutral vacancy was added, the less distorted cell was kept, which lay 14% of the way to another phase or variant. The other, at 28%, was 19 meV per formula unit lower in r²SCAN+rVV10."]}, "run_times": ["one phase's search with PET-MAD, and its r²SCAN+rVV10 relaxations in our DFT code, 6 runs (94 atoms): 732 to 5,075 s each on 8 vCPUs (AMD EPYC).", "r²SCAN+rVV10 relaxations and responses to fields and strains, for 3 phases, in our DFT code (94 atoms): 2,667 s on 16 vCPUs (AMD EPYC).", "the phases relaxed again in r²SCAN, in our DFT code, with steps from PET-MAD (94 atoms): 156 s on 8 vCPUs (AMD EPYC).", "r²SCAN relaxations and responses to fields and strains, for 3 phases, in our DFT code (94 atoms): 1,591 s on 16 vCPUs (AMD EPYC).", "the phases relaxed again in PBEsol, in our DFT code, with steps from PET-MAD (94 atoms): 164 s on 8 vCPUs (AMD EPYC).", "PBEsol relaxations and responses to fields and strains, for 3 phases, in our DFT code (94 atoms): 1,331 s on 16 vCPUs (AMD EPYC).", "the phases relaxed again in LDA, in our DFT code, with steps from PET-MAD (94 atoms): 178 s on 8 vCPUs (AMD EPYC).", "LDA relaxations and responses to fields and strains, for 3 phases, in our DFT code (94 atoms): 1,096 s on 16 vCPUs (AMD EPYC).", "HSE06 relaxations and responses to fields and strains, for 3 phases, in our DFT code (94 atoms): 360 s on one H200."]}